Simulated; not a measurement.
{"material": "amorphous W₅₇Ti₃₅Zn₈", "nominal_atomic_percent": {"Ti": 35.0, "W": 57.0, "Zn": 8.0}, "how_its_cells_were_made": "The learned potential PET-MAD-S 1.6 cooled 6 melts of about 100 atoms (starting temperature 2600 to 3100 K) at 21 to 200 K/ps, with its pressure corrected to DFT's, to 45% of their starting temperature, and then to 300 K in a few ps. VASP, in r²SCAN at one k-point, without spin, then relaxed each glass's atoms and volume at 0 K. So fast a quench leaves more disorder than a real glass has, and the composition may really crystallise or unmix.", "cell": "Number 2 of 5. One cell's values scatter about the glass's.", "atoms_in_the_cell": {"Ti": 35, "W": 57, "Zn": 8}, "structure": {"method": "A learned potential's quench, relaxed in r²SCAN by VASP.", "cubic_cell_side_angstrom": 11.781, "positions_angstrom": {"Ti": [[7.23, 10.65, 2.15], [10.5, 6.09, 3.55], [9.98, 11.64, 9.95], [7.32, 2.53, 9.72], [6.79, 6.24, 0.63], [2.53, 0.72, 0.46], [3.01, 11.61, 5.33], [7.12, 2.51, 6.69], [10.27, 3.18, 2.17], [6.3, 8.93, 4.2], [8.62, 7.05, 7.78], [1.1, 0.08, 9.92], [4.72, 3.03, 8.37], [3.83, 1.63, 2.9], [11.19, 1.42, 4.22], [5.16, 4.66, 6.05], [2.67, 9.84, 10.4], [11.6, 2.88, 6.76], [4.91, 10.83, 0.25], [4.43, 10.67, 3.2], [5.23, 1.94, 11.68], [8.54, 7.52, 5.0], [2.53, 5.41, 10.9], [11.37, 1.03, 0.53], [6.28, 0.08, 4.91], [1.86, 7.76, 0.48], [9.54, 3.41, 5.06], [9.93, 9.93, 7.35], [3.81, 8.33, 8.15], [3.79, 6.86, 5.74], [5.3, 4.63, 10.76], [9.95, 3.09, 10.92], [1.24, 2.45, 2.39], [3.28, 4.44, 3.73], [5.94, 6.25, 3.66]], "W": [[0.85, 4.77, 8.73], [9.72, 5.45, 0.91], [4.71, 9.7, 6.06], [2.39, 1.7, 7.64], [5.55, 10.06, 9.26], [7.21, 9.58, 6.81], [5.33, 8.43, 1.74], [4.04, 0.56, 9.85], [5.53, 3.98, 1.93], [0.21, 0.25, 7.23], [6.42, 3.15, 4.21], [11.56, 6.05, 10.96], [4.34, 2.25, 5.63], [8.2, 7.92, 2.17], [9.07, 7.54, 11.08], [3.98, 6.05, 1.34], [1.74, 7.39, 9.6], [8.72, 10.27, 4.68], [1.06, 5.42, 1.87], [7.89, 5.12, 5.78], [11.69, 10.64, 5.03], [7.67, 3.44, 0.57], [3.91, 5.71, 8.39], [6.7, 4.83, 8.24], [11.02, 7.89, 1.18], [1.34, 6.49, 4.55], [10.22, 11.41, 2.57], [0.37, 4.04, 4.29], [9.48, 4.36, 8.11], [6.47, 7.27, 9.44], [9.39, 10.17, 0.38], [2.74, 2.86, 10.06], [11.1, 5.55, 6.36], [6.17, 7.11, 6.64], [2.94, 10.85, 7.85], [0.97, 8.77, 3.06], [3.38, 7.65, 3.28], [8.41, 1.4, 3.55], [7.07, 11.6, 10.75], [11.3, 8.13, 5.79], [3.14, 3.54, 0.93], [0.53, 10.36, 0.65], [6.9, 9.0, 11.57], [0.76, 9.54, 8.01], [11.46, 9.01, 10.44], [0.65, 3.46, 11.68], [8.43, 9.45, 9.41], [1.44, 11.53, 2.92], [5.18, 0.39, 7.44], [8.3, 5.18, 10.27], [8.12, 4.85, 2.95], [8.63, 0.99, 0.7], [11.0, 7.19, 8.54], [2.31, 4.36, 6.5], [9.25, 0.57, 5.91], [4.39, 7.68, 10.92], [1.82, 2.0, 4.96]], "Zn": [[0.04, 2.27, 9.28], [6.23, 1.21, 2.14], [7.77, 0.06, 8.15], [9.58, 1.8, 8.2], [2.13, 9.03, 5.59], [1.56, 6.89, 7.12], [10.28, 8.78, 3.45], [2.92, 9.79, 1.44]]}}, "density": {"method": "The volume that VASP's r²SCAN gave after the learned potential's quench.", "known_error": "Against 31 measured amorphous metals it was 3% high on average, and its root-mean-square error in a change was 9%.", "g_per_cm3": 12.9}, "resistivity": {"method": "Calculated by the Kubo–Greenwood formula, in r²SCAN without spin, by our plane-wave PAW DFT code, at 500 eV on a shifted 3×3×3 mesh. The formula's delta function is broadened to a half-width of 0.1 eV at 1/e of its height. The conductivity is averaged over the axes. The structure is VASP's relaxed one, with no thermal motion, so the temperature enters only by the Fermi function. Spin–orbit coupling, localisation beyond the cell, and a real sample's impurities, voids and surfaces are left out.", "known_error": "It narrowly missed our bar on 93 measured amorphous metals with under 40% of Mn, Fe and Co. It was about 10% low on average, and the root-mean-square error of the logarithm was 26% (32% among films), against 53% for one constant. By a split made afterwards, the 71 that are based on transition metals give 21% against 28%, with 83% of clearly different pairs in the right order, where our bar is 85%. All ten that measure over 300 µΩ cm came out at 0.4 to 0.7 of that. Only one of the 93 held nitrogen, and none was a boride or phosphide of an early transition metal.", "cautions": ["Some of these results are doubtful; see the notes after them."], "at_300_k_microohm_cm": 162.0, "at_other_broadenings_microohm_cm": {"0.05 eV": 172.0, "0.2 eV": 158.0, "0.4 eV": 150.0}, "notes_on_the_results": {"cautions": ["In this cell, the program found no broadening at which the conductivity is level at 300 K.", "Among the checked alloys that were calculated at 100 to 200 µΩ cm, one constant did as well as this method (22%), so a small difference from another such alloy may not be real."]}}, "density_of_states": {"method": "Our sums over the same levels, in r²SCAN without spin, by our plane-wave PAW DFT code, each broadened by exp(−x²/s²) with s = 0.15 eV, and counting both spins.", "known_error": "It wasn't checked against measurements. A measured Sommerfeld coefficient is larger than the bare one, by the electrons' coupling to vibrations and spins.", "at_the_fermi_level_per_ev_and_atom": 0.8}, "run_times": ["r²SCAN ground state and Kubo–Greenwood sums in our DFT code (100 atoms): 336 s on 16 vCPUs (AMD EPYC)."]}